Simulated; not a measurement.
{"formula": "Y5Zr3", "space_group": "Cmmm", "property": "optical response and colour of a metal", "method": {"name": "r²SCAN", "program": "dft", "known_error": "In our tests on 21 metals, its reflectance near 633 nm missed the measured one by 4 percentage points in the median, but by 19 to 28 in copper, TiN and AuAl₂, and in an earlier test by 38 in VN."}, "notes": ["The spectrum is that of independent particles, without local fields or spin–orbit coupling. The free electrons' damping isn't calculated, but taken as 0.1 eV. The transitions between bands are smeared by 0.1 eV, and their lifetimes, which would smooth peaks and dips, are left out.", "A reflectance is a flat surface's at normal incidence, and the colour is that of its mirror reflection in daylight. They and ε are means over polarisations. The film is free-standing and has that mean ε, and the sunlight is AM1.5G. The sphere is far smaller than the wavelength, and a value for a range is a mean over photon energy.", "The lowest plasmon is taken as the first energy at which ε₁ rises through zero with an ε₂ under 2, or under 5 if that zero is sharp. The strongest peak of energy loss can lie far higher. Over 8 eV ε₁ often grazes zero, so the plasmon can be many eV wide, and another zero could have counted. Its energy hasn't been tested against measurement."], "structure": {"cell": {"a": 9.679, "b": 9.888, "c": 4.777}, "sites": [["Y", "2a", 0, 0, 0], ["Y", "4e", 0.25, 0.25, 0], ["Y", "4j", 0, 0.2583, 0.5], ["Zr", "2b", 0.5, 0, 0], ["Zr", "4h", 0.2689, 0, 0.5]], "relaxed_in": "r²SCAN", "starting_structure": "a calculated one from the Alexandria database"}, "values": {"unscreened_plasma_energy_of_free_electrons_eV": 2.9, "least_unscreened_plasma_energy_over_polarisations_eV": 2.68, "polarisation_of_plasmon_and_onset": "along a", "lowest_plasmon_eV": 13.75, "interband_onset_eV": null, "reflectance_percent": {"450 nm": 55, "550 nm": 55, "633 nm": 55, "650 nm": 56}, "permittivity_at_633_nm": {"ε1": -3.3, "ε2": 17}, "interband_ε2": {"0.5 eV": 95, "0.75 eV": 56, "1 eV": 37, "1.25 eV": 27, "1.5 eV": 22, "2 eV": 17, "3 eV": 12, "5 eV": 4.5}, "plasmonic_quality_−ε1/ε2_at_633_nm": 0.2, "colour_CIELAB": {"L*": 79, "a*": 1, "b*": 0, "C*": 1}, "sunlight_absorbed_by_an_opaque_piece_percent": 38, "daylight_through_a_10_nm_film_percent": 27, "width_of_hyperbolic_range_eV": 0.0, "absorption_of_a_small_sphere_in_water_um2_per_um3": {"400 to 700 nm": 18, "700 to 1350 nm": 5.7}, "mean_interband_ε2_from_800_to_2500_nm": 43}, "ground_state": {"method": "r²SCAN", "program": "dft", "energy_above_hull_meV_per_atom": 171, "magnetic_order": "none"}, "notes_on_the_results": {"notes": ["The free electrons' plasma energy is 2.90 eV (3.2 along a, 2.8 along b and 2.7 along c). The plasmon is given for light polarised along a, where the crystal conducts best. That polarisation's ε₁ first rises through zero at 7.16 eV, but with an ε₂ of 2.3 that is too damped to count as a plasmon. With such a loss a zero counts only if its width is under a fifth of its energy, and this one's width is 3.12 eV. The lowest zero that is sharp, or has little loss, is the plasmon at 13.75 eV. By axis, the lowest plasmons are: none under 8 eV (a zero at 7.16 eV is too damped) along a, none under 8 eV (a zero at 7.09 eV is too damped) along b and 7.21 eV along c.", "For light polarised along a, the ε₂ of the transitions between bands is already over 1 at 0.3 eV, the lowest energy that is looked at, so no onset is given. A clear window, in which it stays under 1 just above the plasmon, is looked for only where the plasmon lies under 5 eV.", "At 633 nm, depending on the polarisation, it reflects 55% along a, 57% along b and 53% along c, a contrast of 3 points by the unrounded values.", "The absorption of a small sphere of it in water has no strong, clear peak between 0.5 and 5 eV, but rises to 117 μm² per μm³ by 5 eV. The sphere's plasmon needs ε₁ near −3.5 and a small ε₂.", "From 7.54 eV to 7.94 eV, ε₁ is negative for one polarisation and positive for another, and that is the widest of several such stretches. But to count as hyperbolic it has to be larger in size than ε₂ in both, and no such range is 0.05 eV wide. Within that stretch it comes nearest at 7.72 eV, where ε is −0.36 + 3.2i along a, 0.43 + 3.5i along b and 0.06 + 3.5i along c."]}, "run_times": {"this_property": ["r²SCAN single point with independent-particle optics (8 atoms, 250 k-points, 150 bands, k·p interpolation between the k-points): 2.9 min on 4 vCPUs (Intel Xeon)."]}}